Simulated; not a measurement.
{"property": "binding of a point defect to a dislocation", "host": "AlN", "host_structure": "wurtzite", "dislocation": "perfect basal screw dislocation", "burgers_vector": "1/3⟨11-20⟩, 3.11 Å long", "line": "⟨11-20⟩", "form": "shuffle set, in the middle of a six-membered ring (rings as seen along the line)", "defect": "Be in place of Al", "series": ["Substitutes for Al, and its vacancy, at the perfect basal screw dislocation (shuffle set) in AlN, by defect", "Be in place of Al at the dislocations of AlN, by dislocation"], "definition": "The defect's energy in the perfect crystal less that at its best place found at the core, each over the same cell without it, so that a positive value means attraction. The defect is defined by the atoms added and removed, and may take any shape. The main value has the Fermi level at the middle of each method's own gap, and on each side the charge that HSE06 makes stable there, among those found. The cores' own bands keep their filling.", "cell": "A periodic cell of 576 atoms, 12.4 Å long along the line, has two straight dislocations of opposite sign. Each lies 15 Å from the nearest other, and the cell was strained to cancel its mean stress, except along the line. They were begun undissociated, and the cell is too small for widely split partials. One dislocation takes the defect.", "method": "Plane-wave PAW DFT in our DFT code, at 0 K, with no vibrations or spin–orbit coupling. Every run has a cutoff of 330 eV (the middle of its fade, and below the program's default for many elements) and Gaussian smearing of 0.01 eV. r²SCAN relaxed the structures, at its own lattice. The values in HSE06 and a dielectric-dependent r²SCAN hybrid (23.6% exact exchange, which is 1/ε∞ in r²SCAN) are single points on those. Each supercell's energy follows our DFT code's search for lower electronic states, magnetic ones included. The reference is a perfect supercell of 576 atoms with the same length along the line. Forces are under 0.02 eV/Å, at the k-point (¼, ¼, ¼). Charged cells have Kumagai and Oba's correction, with r²SCAN's static permittivity (a mean of 8.2), and the two cells are aligned by the potential at the atoms farthest from the cores. A charge counts only where our own test finds its carriers bound to the defect, and not spread through the cell or along a core. A carrier that only a hybrid's own relaxation would trap is missed.", "search": "At the core the learned potential PET-MAD made 57 relaxations, from unlike sites and from random leaps. At each charge of the main search another learned potential relaxed 34 starts. DFT relaxed 7 structures: the lowest of those and some sites picked for their strain or bonding, and at other charges its own lowest. The perfect crystal was searched likewise, with 7 in DFT.", "known_errors": "This kind of calculation missed its small check against measurements. In Si, r²SCAN binds neutral O 44% and neutral B 90% more strongly than measured, and neutral Au 53% more weakly, though measurements average over sites. A weaker check of sites, mostly against images of nitride alloys, passed with 9 of 10: in eight cases in GaN, AlN and diamond (four from one experiment) r²SCAN puts the solute on the observed side of the core, as its size alone would, and in GaN it picks the dislocation that gathers more Al, but not the one that gathers more Mg. Binding energies in other hosts, and the charge levels, are unchecked. In 15 repeats, a cell with 1.8 times the atoms changed r²SCAN's binding by 0.025 eV (3%) on average, and by up to 0.08 eV (20%) for a charged dopant in GaAs. In 5, a longer line changed it by 0.016 eV (1%) on average. In 29 random cases, two searches from different seeds, one twice as wide and neither with exchanges of atoms, gave main values within 0.05 eV in 25. For a vacancy and an interstitial in SiC they differed by 0.6 and 0.7 eV (19 and 66%). In 6 cases the energy at some charge differed by over 0.1 eV, so the other charges and the levels are less sure. On 67 bindings in 14 semiconductors, r²SCAN in VASP differed by 0.024 eV (2%) on average, and at most by 0.18 eV (43%), for Cu in InP. That leaves out five in which VASP ended in another spin state, and those in which it gave no value. In 58 tests of r²SCAN, PBEsol and RPBE on small cells, these settings gave forces within 0.5% of those at 600 eV with the default cores.", "charge": {"at_the_core": -1, "in_the_perfect_crystal": -1}, "binding_energy_eV": {"r²SCAN": 0.79, "HSE06": 0.79, "dielectric-dependent r²SCAN hybrid": 0.9}, "agreement": "All find attraction. They span 0.11 eV, or 13% of their mean size.", "by_charge": {"+1": {"r²SCAN at the core": "not calculated", "r²SCAN in the perfect crystal": "leaves holes in a band"}, "0": {"r²SCAN at the core": "3 N at 1.62–1.70 Å, 1.0 μB", "r²SCAN in the perfect crystal": "3 N at 1.72 Å, 1.0 μB", "binding_eV": {"r²SCAN": 1.55, "HSE06": 1.57}}, "−1": {"r²SCAN at the core": "3 N at 1.64–1.72 Å, 0.0 μB", "r²SCAN in the perfect crystal": "4 N at 1.83–1.84 Å, 0.0 μB", "binding_eV": {"r²SCAN": 0.79, "HSE06": 0.79}}}, "charge_levels": {"about": "Transitions between the charges that count, in eV above the perfect crystal's valence edge, so with no shallow, hydrogen-like ones. HSE06 has only the charges that r²SCAN makes stable in or near its gap, at the core or in the crystal. The core's are given only within the window in which the clean core stays neutral, as judged by the clean array's bands and by opening a bond to trap two carriers, with like trials of one. Here it's narrowed by a deeper trap, which separate runs found by relaxing a guest's charged form without the guest.", "r²SCAN": {"crystal's_gap": 4.91, "in_the_perfect_crystal": {"0/−1": 0.5}, "window": [0.28, 4.6], "at_the_core": {"0/−1": 1.26}, "binding_eV_with_the_Fermi_level_at_the_window's_ends": [1.55, 0.79]}, "HSE06": {"crystal's_gap": 5.59, "in_the_perfect_crystal": {"0/−1": 0.99}, "window": [0.27, 5.17], "at_the_core": {"0/−1": 1.77}, "binding_eV_with_the_Fermi_level_at_the_window's_ends": [1.57, 0.79]}}, "by_place": {"about": "r²SCAN's binding at each unlike place that it relaxed, with the charge −1 there and in the perfect crystal.", "columns": ["x from the core's middle (Å)", "y", "the clean site's volume (% over the crystal's)", "nearest atoms", "binding (eV)"], "rows": [[-2.0, -0.6, 0.8, "3 N at 1.64–1.72 Å", 0.79], [-0.6, 1.9, 2.7, "3 N at 1.63–1.73 Å", 0.72], [2.0, 1.7, -0.3, "4 N at 1.79–2.00 Å", 0.23], [1.0, -1.2, 3.4, "3 N at 1.68–1.86 Å", 0.02], [7.3, 6.7, 0.0, "4 N at 1.82–1.85 Å", 0.01, "between the dislocations"]]}, "structures_in_r²SCAN": {"about": "Of the main states. Atoms are given in Å from the guest, with z along the line, and at the core y normal to (0001). The crystal's nearest neighbours are 1.89 Å apart. A Löwdin charge depends on its basis, and suits only a comparison of the two places.", "clean_core": {"period_ang": 3.11, "in_6.21_ang_of_line": {"rings_of_3_4_5_or_7_atoms": {}, "atoms_without_their_four_usual_neighbours": {}}, "shortest_and_longest_bonds_ang": {"Al–N": [1.84, 2.08]}, "least_and_greatest_bond_angle_deg": [91, 133]}, "at_the_core": {"ang_from_the_core's_middle": 2.1, "clean_site's_Voronoi_volume_percent_over_the_crystal's": 0.8, "clean_site's_neighbours": {"N": 4}, "electron's_potential_energy_at_the_clean_site_over_the_far_atoms'_eV": -0.37, "nearest_atoms": "3 N at 1.64–1.72 Å", "ang_off_its_site": 0.59, "host_atoms_that_moved_over_0.3_bonds": 0, "Lowdin_charge_e": 1.58, "moment_added_to_the_cell_muB": 0.0, "charge_correction_eV": 0.11, "atoms": ["Be 0.00 0.00 0.00", "N 1.16 -0.72 -0.90", "N -1.49 -0.73 0.35", "N 0.15 1.70 -0.23", "Al 0.22 -0.16 -2.62", "Al -2.46 -0.17 -1.20", "Al 1.14 2.20 1.25", "Al -1.59 2.32 0.00", "Al 2.84 -0.22 0.03", "N 1.43 -0.86 2.38", "Al 1.17 -2.61 -0.65", "Al -2.38 -0.16 1.88", "Al -1.48 -2.62 0.63", "Al 1.17 2.30 -1.84", "N -1.55 -0.78 -2.70", "N 0.28 -3.26 0.89", "N -2.50 1.72 -1.51"]}, "in_the_perfect_crystal": {"nearest_atoms": "4 N at 1.83–1.84 Å", "ang_off_its_site": 0.04, "host_atoms_that_moved_over_0.3_bonds": 0, "Lowdin_charge_e": 1.57, "moment_added_to_the_cell_muB": 0.0, "charge_correction_eV": 0.12, "atoms": ["Be 0.00 0.00 0.00", "N 0.00 1.83 0.00", "N 1.74 -0.59 0.00", "N -0.87 -0.59 1.51", "N -0.87 -0.59 -1.51", "Al -0.88 2.42 1.53", "Al 1.76 2.42 0.00", "Al -0.88 2.42 -1.53", "Al 1.76 -2.47 0.00", "Al -0.88 -2.47 1.53", "Al -0.88 -2.47 -1.53", "Al 2.65 -0.03 1.53", "Al 2.65 -0.03 -1.53", "Al -2.65 -0.03 1.53", "Al -2.65 -0.03 -1.53", "Al 0.00 -0.03 3.06", "Al 0.00 -0.03 -3.07", "N 0.00 -3.13 0.00"]}}, "run_times": ["r²SCAN relaxation of the host alone in the dipole's cell, with a search for lower electronic states, in our DFT code (576 atoms): 324 s on 16 vCPUs (AMD EPYC).", "a search of a defect's sites and shapes, with the learned potential PET-MAD, 2 runs (576 atoms): 198 to 251 s each on 16 vCPUs (Intel Xeon).", "r²SCAN relaxation of the defect in the dipole's cell, with a search for lower electronic states, in our DFT code, 7 runs (576 atoms): 19 to 35 s each on one H100.", "relaxations with a learned potential, and not DFT, 6 runs (576 atoms): 5 to 11 s each on one shared H100.", "r²SCAN relaxation of the host after the guest has left, in the dipole's cell, with a search for lower electronic states, in our DFT code, 2 runs (576 atoms): 19 to 20 s each on one H100.", "HSE06 single point of the defect in the dipole's cell, with a search for lower electronic states, in our DFT code, 2 runs (576 atoms): 31 to 33 s each on one H100.", "HSE06 single point of the host alone in the dipole's cell, with a search for lower electronic states, in our DFT code (576 atoms): 27 s on one H200.", "r²SCAN relaxation of carriers that the clean core traps, in the dipole's cell, with a search for lower electronic states, in our DFT code, 4 runs (576 atoms): 396 to 1,771 s each on 16 vCPUs (AMD EPYC, Intel Xeon).", "HSE06 single point of carriers that the clean core traps, in the dipole's cell, with a search for lower electronic states, in our DFT code (576 atoms): 1,418 s on 32 vCPUs (AMD EPYC).", "dielectric-dependent r²SCAN hybrid single point of the defect in the dipole's cell, with a search for lower electronic states, in our DFT code (576 atoms): 41 s on one H100.", "dielectric-dependent r²SCAN hybrid single point of the host alone in the dipole's cell, with a search for lower electronic states, in our DFT code (576 atoms): 50 s on one H200.", "r²SCAN relaxation of the host alone in the perfect supercell, with a search for lower electronic states, in our DFT code (576 atoms): 280 s on 16 vCPUs (AMD EPYC).", "r²SCAN relaxation of the defect in the perfect supercell, with a search for lower electronic states, in our DFT code, 7 runs (576 atoms): 18 to 73 s each on one H100.", "HSE06 single point of the defect in the perfect supercell, with a search for lower electronic states, in our DFT code, 2 runs (576 atoms): 31 to 33 s each on one H100.", "HSE06 single point of the host alone in the perfect supercell, with a search for lower electronic states, in our DFT code (576 atoms): 33 s on one H100.", "dielectric-dependent r²SCAN hybrid single point of the defect in the perfect supercell, with a search for lower electronic states, in our DFT code (576 atoms): 40 s on one H100.", "dielectric-dependent r²SCAN hybrid single point of the host alone in the perfect supercell, with a search for lower electronic states, in our DFT code (576 atoms): 37 s on one H200."]}